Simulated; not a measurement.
{"formula": "Ti6Ru7Al16", "space_group": "Fm-3m", "property": "electric field gradients and quadrupole couplings", "method": {"name": "r²SCAN", "program": "dft", "known_error": "In our tests on 74 crystals, none a known magnet or with a U, 83 quadrupole couplings lay typically 10% from the measured ones, but small ones can be far off, and in four salts with nearly degenerate d orbitals Fe's Mössbauer splittings were mostly 1.6 to 3 times too large."}, "notes": ["The gradients are for atoms at rest. Vzz is the tensor's principal value of largest size. A coupling is the size of eQVzz/h, for the isotope's tabulated quadrupole moment Q (Stone, IAEA, INDC(NDS)-0833, 2021). A site's number counts its element's sites in the structure's order.", "The remaining notes are on the crystal's structure and ground state.", "r²SCAN can give a metal moments that are too large, or that the real one lacks, and can choose the wrong order."], "caution": "Some of these results are doubtful; see the notes after them.", "structure": {"cell": {"a": 12.073}, "sites": [["Ti", "24e", 0.2905, 0, 0], ["Ru", "4a", 0, 0, 0], ["Ru", "24d", 0, 0.25, 0.25], ["Al", "32f", 0.12, 0.12, 0.12], ["Al", "32f", 0.3414, 0.3414, 0.3414]], "relaxed_in": "r²SCAN", "starting_structure": "a calculated one from the Materials Project"}, "values": {"sites": {"Ti": {"Vzz_1e21_V_per_m2": 5.19, "asymmetry": 0.0, "isotope": "49Ti", "quadrupole_coupling_size_MHz": 31.0, "highest_NQR_line_MHz": 6.64}, "Ru1": {"Vzz_1e21_V_per_m2": 0.43, "asymmetry": 0.0, "isotope": "101Ru", "quadrupole_coupling_size_MHz": 4.74, "highest_NQR_line_MHz": 1.42}, "Ru2": {"Vzz_1e21_V_per_m2": -2.18, "asymmetry": 0.78, "isotope": "101Ru", "quadrupole_coupling_size_MHz": 24.2, "highest_NQR_line_MHz": 6.64}, "Al1": {"Vzz_1e21_V_per_m2": 0.09, "asymmetry": 0.64, "Vzz_axis": "at 18° to its shortest bond (to Ru)", "isotope": "27Al", "quadrupole_coupling_size_MHz": 0.327, "highest_NQR_line_MHz": 0.092}, "Al2": {"Vzz_1e21_V_per_m2": 3.56, "asymmetry": 0.0, "Vzz_axis": "along ⟨111⟩", "isotope": "27Al", "quadrupole_coupling_size_MHz": 12.6, "highest_NQR_line_MHz": 3.79}}}, "ground_state": {"method": "r²SCAN", "program": "dft", "energy_above_hull_meV_per_atom": 97, "magnetic_order": "antiferromagnetic", "kind_of_order_is_decided_in_this_method": false}, "notes_on_the_results": {"notes": ["By Löwdin's projections, Al1's p orbital along the axis of Vzz holds 0.72 electrons, and the two across it 0.78 each on average; Al2's p orbital along the axis of Vzz holds 0.71 electrons, and the two across it 0.79 each on average. These counts move charge from anions to cations, so they compare only between sites with like neighbours, and to about 0.03 electron. In our tests an imbalance of under 0.2 electron followed the gradient poorly.", "At Ti, Ru1 and Ru2, a coarser mesh of k-points may change the gradient by up to a quarter, or by 0.04 × 10²¹ V/m² where it is small.", "The gradients are those of the magnetic state, whose order, uneven filling of the orbitals or slight distortion can give a site a gradient or an asymmetry that the structure's symmetry forbids. Where it makes a site's atoms differ, the largest is given. Vzz runs from −2.18 to +1.76 at Ru2. An NQR line leaves out the hyperfine field of that order, which would split it.", "The remaining notes are on the crystal's structure and ground state.", "The magnetic order is undecided, since the lowest states are too close to rank with confidence.", "In its magnetic order, a distortion strains the crystal by up to 0.2% and shifts atoms by up to 0.01 Å, which is averaged out in the structure that is given."]}, "run_times": {"this_property": ["r²SCAN single point with electric field gradients, 2 runs (58 atoms, spin-polarised): 55 s (64 k-points) and 68 s (108 k-points) on 16 vCPUs (AMD EPYC).", "r²SCAN single point (58 atoms, 108 k-points, spin-polarised): 1.9 min on 16 vCPUs (AMD EPYC).", "Together these used 62 vCPU-minutes."]}}